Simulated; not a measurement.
{"material": "amorphous Dy₂Hf₂O₇ on GaN", "family": "amorphous insulators on GaN and silicon carbide", "design": {"channel": "GaN", "host": "Hf", "guest": "Dy", "share": 0.5, "nitrogen": 0}, "what": "one cell of amorphous Dy₂Hf₂O₇", "formula": "Dy18Hf18O63", "method": "Quenched from the melt with the learned potential PET-MAD, which also gave the vibrations, and relaxed with its cell in r²SCAN (our DFT code). The gap with vibrations is from one snapshot, so its difference from the gap at rest is noisy. A gap is at Γ. It passes over one filled level for every 20 anions, and up to as many empty ones that are spread over fewer than ten atoms. The optical permittivity is from r²SCAN in VASP.", "check_against_measurements": {"summary": "Barriers for holes were compared with 18 photoemission values from three groups, mostly of simple oxides on GaN. A change of insulator within one group's values was 0.63 eV off, against 1.03 eV for predicting no change, but among the metal oxides alone it was hardly better than predicting no change. Barriers for electrons failed the same check (1.6 eV off, no better than no change), and oxynitrides, the interface's own dipole and the other properties are unchecked.", "properties": {"barrier for holes": {"bar": "missed, with an error in a change of 0.63 eV, where 0.5 was allowed and predicting no change gives 1.03", "least_change_taken_as_resolved": "0.65 eV"}}, "failed": {"barrier for electrons": "an error in a change of 1.63 eV, against a bar of 0.50 and 1.60 for predicting no change"}}, "known_limit": "Against 12 measured cases on GaN and SiC, ten of this method's conduction edges were within about 0.8 eV, as often high as low. MgO's was about 3 eV too low, and that of an oxide of Al and Ti 1.5 eV too high. So a change in the barrier for electrons between insulators was no better than predicting none. Where our DFT code holds a lanthanide's 4f shell in the core, it uses pslibrary's PAW files with an added f projector. That projector was set by agreement with VASP, so a repeat in VASP isn't wholly independent.", "caveats": ["The learned potential treated Dy as Y. DFT has Dy with its 4f shell in the core, so the edges leave out any 4f levels.", "By our own rule, a cell is partly crystallised if its cations' strongest Bragg peak is over half a perfect crystal's. Glassy ones have 0.15 to 0.4 of it, and some lie between.", "The hybrid's gaps of these glasses can miss those of real films by about 2 eV either way. Silica's is 9.9 eV against a measured 8.9 (Afanas'ev and Stesmans, 2000), and MgO's barriers on GaN are 2.3 eV for holes and 0.1 for electrons, against a measured 1.2 and 2.8 (Supardan and colleagues, 2019)."], "quench_ps": 13.8, "partly_crystallised": false, "density_g_cm3": 8.71, "optical_permittivity_zz": 3.929, "gap_ev": {"r2scan": 4.557, "hse06": 5.591, "dielectric_dependent_pbe0": 6.381, "dielectric_dependent_pbe0_with_vibrations": 6.036}, "cations": {"Dy": {"anions_around": 6.889, "median_bond_angstrom": 2.307}, "Hf": {"anions_around": 5.944, "median_bond_angstrom": 2.07}}, "largest_force_left_ev_angstrom": 0.05, "structure_from_learned_potential": {"lattice_angstrom": [[11.098, 0.0, 0.0], [0.0, 11.098, 0.0], [0.0, 0.0, 11.098]], "sites_fractional": [["O", 0.1413, 0.5564, 0.0427], ["Dy", 0.766, 0.1683, 0.371], ["Dy", 0.7042, 0.721, 0.0008], ["Dy", 0.7734, 0.1264, 0.7267], ["O", 0.1506, 0.0519, 0.3609], ["O", 0.3946, 0.3762, 0.5393], ["O", 0.9197, 0.9586, 0.0495], ["Dy", 0.8462, 0.856, 0.5726], ["Dy", 0.7332, 0.3806, 0.9315], ["Hf", 0.4799, 0.0358, 0.2005], ["O", 0.5669, 0.5699, 0.6149], ["O", 0.0838, 0.2919, 0.0703], ["Dy", 0.2488, 0.1199, 0.7458], ["Hf", 0.2551, 0.9533, 0.0092], ["O", 0.8946, 0.7444, 0.7211], ["O", 0.3726, 0.9971, 0.8659], ["O", 0.9003, 0.5086, 0.6306], ["O", 0.2732, 0.7388, 0.4898], ["Hf", 0.5637, 0.9638, 0.5407], ["O", 0.575, 0.1265, 0.7911], ["Hf", 0.465, 0.4725, 0.0864], ["Dy", 0.5115, 0.5933, 0.8067], ["O", 0.9222, 0.2273, 0.6141], ["O", 0.6541, 0.0913, 0.224], ["O", 0.8988, 0.7978, 0.2782], ["Hf", 0.0087, 0.3613, 0.6905], ["O", 0.7309, 0.5607, 0.8044], ["Hf", 0.911, 0.5879, 0.803], ["O", 0.0134, 0.5154, 0.252], ["Dy", 0.4929, 0.5223, 0.432], ["O", 0.3646, 0.1214, 0.0764], ["O", 0.8474, 0.3457, 0.349], ["Hf", 0.7225, 0.4821, 0.6032], ["O", 0.0246, 0.8309, 0.5017], ["O", 0.9106, 0.397, 0.8434], ["O", 0.1568, 0.6992, 0.2639], ["O", 0.6615, 0.1225, 0.5356], ["Dy", 0.2264, 0.1971, 0.197], ["O", 0.2895, 0.5195, 0.3783], ["O", 0.5358, 0.6971, 0.3329], ["O", 0.9152, 0.1561, 0.201], ["O", 0.1418, 0.779, 0.7634], ["Hf", 0.3079, 0.0616, 0.4515], ["O", 0.1441, 0.3368, 0.3094], ["O", 0.3571, 0.5193, 0.9247], ["O", 0.1017, 0.5302, 0.8114], ["Dy", 0.9939, 0.9733, 0.257], ["O", 0.8015, 0.1597, 0.9376], ["O", 0.5638, 0.4477, 0.2456], ["Dy", 0.9845, 0.6762, 0.1433], ["O", 0.6875, 0.337, 0.7177], ["O", 0.371, 0.8967, 0.1492], ["Hf", 0.2842, 0.8094, 0.6501], ["O", 0.7672, 0.6262, 0.1768], ["O", 0.1983, 0.2028, 0.5492], ["O", 0.3662, 0.6022, 0.1654], ["O", 0.5525, 0.3143, 0.0071], ["O", 0.1156, 0.4581, 0.5674], ["O", 0.6796, 0.938, 0.6829], ["Dy", 0.0025, 0.1389, 0.9806], ["O", 0.3063, 0.3737, 0.1203], ["O", 0.6411, 0.3778, 0.4754], ["O", 0.4275, 0.1003, 0.5814], ["O", 0.8929, 0.0327, 0.4235], ["O", 0.5413, 0.7642, 0.8915], ["Hf", 0.9643, 0.3371, 0.209], ["Hf", 0.7372, 0.4749, 0.2769], ["Hf", 0.7101, 0.7563, 0.3041], ["Hf", 0.2068, 0.5124, 0.2099], ["O", 0.3845, 0.1561, 0.3111], ["Dy", 0.0374, 0.0639, 0.5457], ["Hf", 0.2295, 0.3694, 0.4736], ["O", 0.129, 0.0205, 0.8785], ["Dy", 0.0918, 0.6632, 0.4493], ["O", 0.4399, 0.9439, 0.385], ["Dy", 0.3542, 0.7587, 0.2931], ["O", 0.1686, 0.7967, 0.9971], ["Dy", 0.2024, 0.3832, 0.9314], ["O", 0.5613, 0.0279, 0.015], ["O", 0.35, 0.2628, 0.8361], ["Dy", 0.9824, 0.8692, 0.8541], ["O", 0.2204, 0.9769, 0.6023], ["O", 0.3413, 0.6738, 0.7559], ["O", 0.6793, 0.857, 0.1526], ["O", 0.4598, 0.8732, 0.6639], ["O", 0.6015, 0.5443, 0.9926], ["O", 0.1066, 0.2538, 0.8048], ["Hf", 0.5588, 0.9286, 0.8281], ["O", 0.8218, 0.3987, 0.1167], ["O", 0.1373, 0.0408, 0.1151], ["O", 0.6876, 0.8696, 0.4464], ["Hf", 0.744, 0.0175, 0.0592], ["Hf", 0.2133, 0.6537, 0.8868], ["Dy", 0.5339, 0.2615, 0.6124], ["O", 0.9259, 0.995, 0.7023], ["O", 0.731, 0.9088, 0.9108], ["O", 0.9077, 0.6929, 0.9579], ["O", 0.7446, 0.5923, 0.4181], ["Hf", 0.4729, 0.1759, 0.9339]]}, "structure_after_r2scan": {"lattice_angstrom": [[11.101, 0.137, 0.342], [0.137, 11.488, 0.185], [0.342, 0.185, 10.697]], "sites_fractional": [["O", 0.1393, 0.5622, 0.0498], ["Dy", 0.7703, 0.159, 0.3537], ["Dy", 0.7151, 0.7112, 0.9852], ["Dy", 0.7812, 0.0865, 0.7374], ["O", 0.1582, 0.0631, 0.3604], ["O", 0.3895, 0.3724, 0.545], ["O", 0.9246, 0.9507, 0.0623], ["Dy", 0.8529, 0.8509, 0.5389], ["Dy", 0.7243, 0.3962, 0.9299], ["Hf", 0.4772, 0.0337, 0.1981], ["O", 0.5518, 0.5933, 0.611], ["O", 0.0865, 0.2945, 0.0698], ["Dy", 0.2564, 0.1261, 0.7452], ["Hf", 0.2552, 0.9535, 0.0098], ["O", 0.9369, 0.6927, 0.6244], ["O", 0.3762, 0.9987, 0.8639], ["O", 0.8844, 0.4693, 0.6288], ["O", 0.2854, 0.737, 0.4971], ["Hf", 0.5684, 0.9768, 0.5333], ["O", 0.5845, 0.1266, 0.7851], ["Hf", 0.4584, 0.4673, 0.0911], ["Dy", 0.5131, 0.6023, 0.811], ["O", 0.9197, 0.1974, 0.6371], ["O", 0.6545, 0.0763, 0.2196], ["O", 0.8893, 0.7921, 0.2987], ["Hf", 0.993, 0.3367, 0.6979], ["O", 0.7433, 0.593, 0.7981], ["Hf", 0.9286, 0.586, 0.7762], ["O", 0.9996, 0.5095, 0.2472], ["Dy", 0.4733, 0.5297, 0.4418], ["O", 0.3616, 0.1206, 0.0728], ["O", 0.8344, 0.3379, 0.3558], ["Hf", 0.7111, 0.5024, 0.5996], ["O", 0.0476, 0.8626, 0.4641], ["O", 0.9128, 0.4084, 0.853], ["O", 0.144, 0.6912, 0.273], ["O", 0.6603, 0.1302, 0.5288], ["Dy", 0.2191, 0.1984, 0.2001], ["O", 0.271, 0.5218, 0.394], ["O", 0.526, 0.6962, 0.3289], ["O", 0.9305, 0.1594, 0.2068], ["O", 0.1384, 0.7738, 0.7543], ["Hf", 0.3129, 0.0705, 0.4527], ["O", 0.1382, 0.3412, 0.3184], ["O", 0.3579, 0.5185, 0.9208], ["O", 0.1125, 0.54, 0.8127], ["Dy", 0.0058, 0.9601, 0.2702], ["O", 0.8133, 0.1411, 0.9352], ["O", 0.5552, 0.453, 0.2513], ["Dy", 0.9772, 0.6754, 0.1496], ["O", 0.643, 0.3841, 0.739], ["O", 0.3679, 0.8996, 0.1502], ["Hf", 0.2947, 0.8184, 0.6533], ["O", 0.7711, 0.6231, 0.1716], ["O", 0.1934, 0.1984, 0.5537], ["O", 0.3585, 0.5979, 0.1683], ["O", 0.5502, 0.3127, 0.0132], ["O", 0.1111, 0.4364, 0.5939], ["O", 0.6837, 0.9319, 0.6695], ["Dy", 0.0053, 0.1406, 0.9915], ["O", 0.3002, 0.3773, 0.1245], ["O", 0.6327, 0.3994, 0.4797], ["O", 0.425, 0.1119, 0.5834], ["O", 0.8893, 0.0282, 0.4284], ["O", 0.5518, 0.7692, 0.895], ["Hf", 0.9601, 0.3411, 0.2104], ["Hf", 0.728, 0.4713, 0.2848], ["Hf", 0.701, 0.7493, 0.3021], ["Hf", 0.195, 0.511, 0.2218], ["O", 0.3868, 0.1626, 0.3041], ["Dy", 0.0423, 0.0539, 0.5473], ["Hf", 0.2262, 0.3646, 0.4827], ["O", 0.1292, 0.0195, 0.8756], ["Dy", 0.0972, 0.6817, 0.4785], ["O", 0.4426, 0.9528, 0.3839], ["Dy", 0.3466, 0.7526, 0.2843], ["O", 0.1645, 0.8036, 0.0015], ["Dy", 0.2044, 0.3894, 0.9246], ["O", 0.5626, 0.0246, 0.0102], ["O", 0.3586, 0.2626, 0.8312], ["Dy", 0.9957, 0.8739, 0.8645], ["O", 0.2256, 0.9779, 0.6076], ["O", 0.3532, 0.7088, 0.7859], ["O", 0.6833, 0.8439, 0.14], ["O", 0.4642, 0.886, 0.6628], ["O", 0.6003, 0.5435, 0.9933], ["O", 0.1077, 0.2529, 0.8163], ["Hf", 0.5573, 0.9273, 0.8273], ["O", 0.8129, 0.3944, 0.1215], ["O", 0.1383, 0.0434, 0.1175], ["O", 0.6816, 0.872, 0.4334], ["Hf", 0.7466, 0.0002, 0.0554], ["Hf", 0.2099, 0.6578, 0.8949], ["Dy", 0.5383, 0.2685, 0.6191], ["O", 0.93, 0.957, 0.6933], ["O", 0.7442, 0.9125, 0.8946], ["O", 0.9205, 0.697, 0.9334], ["O", 0.7398, 0.5954, 0.4184], ["Hf", 0.4799, 0.1814, 0.9335]]}, "run_times": ["r²SCAN and HSE06 on the channel's crystal in our DFT code (4 atoms): 11 s on 16 vCPUs (Intel Xeon).", "melt, quench and vibrations of the glass with PET-MAD, 6 runs (99 atoms): 1,688 to 2,262 s each on 4 vCPUs (AMD EPYC).", "r²SCAN relaxation of the glass in our DFT code, 6 runs (99 atoms): 169 to 679 s each on 16 vCPUs (Intel Xeon).", "levels of the glass in our DFT code, once with HSE06 and twice with dielectric-dependent PBE0, 6 runs (99 atoms): 521 to 1,152 s each on 16 vCPUs (Intel Xeon).", "melt and quench of the insulator on the channel with PET-MAD, 10 runs (276 atoms): 483 to 1,301 s each on 16 vCPUs (AMD EPYC, Intel Xeon).", "r²SCAN relaxation of the stack in our DFT code, 10 runs (366 atoms): 375 to 997 s each on 16 vCPUs (Intel Xeon)."]}